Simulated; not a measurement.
{"formula": "Cr2UO6", "space_group": "P-31m", "property": "refractive index and optical absorption", "method": {"name": "r²SCAN+U by independent particles, moved to HSE06's gap, without excitons, local fields, phonons or spin–orbit coupling", "program": "dft", "known_error": "We have no test on magnets, and in our tests on 54 other crystals with direct gaps over 1.2 eV, it missed the refractive index measured below the gap by 3% on average."}, "notes": ["The onsets share the error of HSE06's gap. In our tests on 44 magnetic insulators of 3d metals, HSE06 missed the measured gap, mostly an edge of absorption, by 0.7 eV on average, and was usually too wide.", "The remaining notes are on the crystal's structure and ground state.", "The measured crystal that matches it was made under high pressure, and may be only metastable at normal pressure.", "In our tests on oxides, the gap in r²SCAN with a U missed measured ones by 0.5 eV on average, and was about as often too wide as too narrow.", "With spin–orbit coupling a gap in r²SCAN+U is usually too narrow, so it needn't be nearer the real one than the gap without.", "r²SCAN+U can choose the wrong magnetic order, or give one to a crystal that really has none."], "caution": "Some of these results are doubtful; see the notes after them.", "values": {"refractive_index_at_long_wavelengths": 2.42, "electronic_permittivity": 5.87, "refractive_index_at_589_nm": 2.57, "refractive_index_at_589_nm_by_polarisation": {"across c": 2.55, "along c": 2.62}, "birefringence_at_long_wavelengths": 0.045, "birefringence_at_589_nm": 0.072, "abbe_number": 11, "onset_of_direct_absorption_at_1_per_μm_eV": 2.87, "onset_above_band_gap_eV": 0.05, "onset_of_direct_absorption_at_10_per_μm_eV": 3.34, "direct_absorption_at_589_nm_per_μm": 0, "efficiency_of_an_ideal_solar_cell_0.5_μm_thick_by_direct_absorption_percent": 5.8}, "structure": {"cell": {"a": 4.991, "c": 4.651}, "sites": [["Cr", "2c", "1/3", "2/3", 0], ["U", "1b", 0, 0, 0.5], ["O", "6k", 0.3405, 0, 0.2343]], "relaxed_in": "r²SCAN+U (U = 1 eV on Cr and 1 eV on uranium)", "starting_structure": "a measured one from the Crystallography Open Database"}, "ground_state": {"method": "r²SCAN+U", "program": "dft", "energy_above_hull_meV_per_atom": 0, "magnetic_order": "antiferromagnetic"}, "notes_on_the_results": {"notes": ["Every transition is moved up by 1.36 eV, which makes the least direct gap 2.83 eV, as in HSE06. That is also its band gap, to within 0.02 eV.", "The transition across r²SCAN+U's least direct gap is forbidden or nearly so: its Kane energy 2|p|²/m is under 0.01 eV. No transition at that point up to 3.0 eV higher has a mean Kane energy of 1 eV.", "The polarisations' onsets lie close together: their spread, from where one reaches 1 per μm to where all do, is 0.02 eV.", "Up to 10 eV, the mean ε₂, smoothed, has peaks of 5.9 at 3.5 eV, 5.7 at 4.4 eV, 4.6 at 5.8 eV and 6.6 at 7.8 eV.", "Sunlight (AM1.5G) offers 2.9 mA/cm² above the band gap of 2.82 eV, of which a film 500 nm thick on a mirror, with no reflection at its front, absorbs 2.5. With only the radiative loss of a perfect absorber with that gap, a film's efficiency would be 5.8%.", "In a magnet one shift for all transitions is crude, and those within an ion's own shell, which colour many such crystals, are missing. If p, d or f levels of uranium form a band edge, spin–orbit coupling mixes them, which can brighten a weak or forbidden transition, though not one that parity forbids. r²SCAN+U misplaces the f levels of uranium, so the transitions from or to them are unreliable.", "Spin–orbit coupling, which is left out, narrows the band gap by an estimated 0.20 eV, and may move the onsets by as much. The Abbe number would be lower, with the edge so near to blue light."]}, "run_times": {"this_property": ["HSE06 single point with band energies (18 atoms, 48 k-points, bands at 3 k-points, spin-polarised): 2.9 min on 16 vCPUs (AMD EPYC).", "r²SCAN+U single point with independent-particle optics, 2 runs (18 atoms, 256 k-points, spin-polarised): 19 s (1 k-point for the optics, 67 empty bands) and 8.7 min (92 empty bands) on 16 vCPUs (AMD EPYC).", "Together these used 3.2 vCPU-hours."]}}